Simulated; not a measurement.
{"formula": "Pd3Zn4", "space_group": "R-3m", "property": "Bader charges", "method": {"name": "r²SCAN, with Bader's analysis of the density", "program": "our DFT code", "known_error": "In our tests on over 100 crystals, our DFT code's and VASP's mean charges of an element differed by 0.01 e in the median, and by about 0.3 e at most, in perchlorates, where our DFT code's match a calculation with all the electrons."}, "notes": ["Sites are numbered by element in the order of the structure's list, and are given only where an element's atoms differ by 0.05 e or more.", "A Bader charge is not an oxidation state: in a salt it's usually smaller, and in an alloy it also counts how the atoms share the space.", "Our own script averages the atoms' charges, and gives any maximum of the density on a bond between two like atoms of a non-metal or metalloid to those atoms.", "Electrons between the atoms, as in an electride, count as an atom's unless the density has a maximum there."], "structure": {"cell": {"a": 4.258, "c": 20.289}, "sites": [["Pd", "3a", 0, 0, 0], ["Pd", "6c", 0, 0, 0.2537], ["Zn", "6c", 0, 0, 0.1294], ["Zn", "6c", 0, 0, 0.3842]], "relaxed_in": "r²SCAN", "starting_structure": "a calculated one from the Alexandria database"}, "values": {"mean_charges_e": {"Pd": -0.57, "Zn": 0.43}, "charges_of_unlike_sites_e": {"Pd1": -0.42, "Pd2": -0.64, "Zn1": 0.4, "Zn2": 0.46}, "mean_basin_volumes_Å3": {"Pd": 17.7, "Zn": 13.2}}, "ground_state": {"method": "r²SCAN", "program": "our DFT code", "energy_above_hull_meV_per_atom": 88, "magnetic_order": "none"}, "notes_on_the_results": {"notes": ["The remaining notes are on the crystal's structure and ground state.", "Another structure of this formula, one from Alexandria in space group Immm, lies 73 meV per atom below the crystal."]}, "run_times": {"this_property": ["Our DFT code, r²SCAN single point with Bader charges (7 atoms, 864 k-points): 31 s on 4 vCPUs (Intel Xeon)."]}}